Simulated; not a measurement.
{"formula": "Cs5RbBi2", "space_group": "P-6m2", "property": "Bader charges", "method": {"name": "r²SCAN+rVV10, with Bader's analysis of the density", "program": "our DFT code", "known_error": "In our tests on over 100 crystals, our DFT code's and VASP's mean charges of an element differed by 0.01 e in the median, and by about 0.3 e at most, in perchlorates, where our DFT code's match a calculation with all the electrons."}, "notes": ["Sites are numbered by element in the order of the structure's list, and are given only where an element's atoms differ by 0.05 e or more.", "A Bader charge is not an oxidation state: in a salt it's usually smaller, and in an alloy it also counts how the atoms share the space.", "Our own script averages the atoms' charges, and gives any maximum of the density on a bond between two like atoms of a non-metal or metalloid to those atoms.", "The values leave out spin–orbit coupling.", "The remaining notes are on the crystal's structure and ground state.", "Without spin–orbit coupling, the gap in r²SCAN+rVV10 of a compound of Pb, Bi or Po can be far wider than the real one, as it is in PbTe and Bi₂Te₃."], "structure": {"cell": {"a": 6.565, "c": 11.833}, "sites": [["Cs", "1a", 0, 0, 0], ["Cs", "2h", "1/3", "2/3", 0.3336], ["Cs", "2i", "2/3", "1/3", 0.1651], ["Rb", "1b", 0, 0, 0.5], ["Bi", "1c", "1/3", "2/3", 0], ["Bi", "1f", "2/3", "1/3", 0.5]], "relaxed_in": "r²SCAN+rVV10", "starting_structure": "a calculated one from the Open Quantum Materials Database"}, "values": {"mean_charges_e": {"Cs": 0.62, "Rb": 0.66, "Bi": -1.87}, "charges_of_unlike_sites_e": {"Bi1": -1.84, "Bi2": -1.9}, "mean_basin_volumes_Å3": {"Cs": 46.6, "Rb": 36.6, "Bi": 78.5}}, "ground_state": {"method": "r²SCAN+rVV10", "program": "our DFT code", "energy_above_hull_meV_per_atom": 21, "magnetic_order": "none"}, "notes_on_the_results": {"notes": ["The basins leave out 3% of the cell, where the density is under 0.001 electrons per bohr³.", "The remaining notes are on the crystal's structure and ground state.", "Spin–orbit coupling takes the ground state's density of states at the Fermi level from 0.00 to 0.21 per eV per atom."]}, "run_times": {"this_property": ["Our DFT code, r²SCAN+rVV10 single point with Bader charges (8 atoms, 320 k-points): 54 s on 4 vCPUs (Intel Xeon)."]}}